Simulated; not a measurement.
{"formula": "FeVSbO6", "space_group": "P4_2nm", "property": "phonon spectrum", "method": {"name": "harmonic phonons by finite displacements in r²SCAN+U", "program": "The DFT code for the forces and phonopy 4.13 for the interpolation, with our own scripts for the force constants and sums", "known_error": "In our tests of r²SCAN on magnetic insulators, mostly with a U, the highest optical frequency at Γ, without any longitudinal shift, was typically 1% from the measured one and at worst 35% (17 crystals), and the entropy, which lacks the spins' part, up to 22% too low (4)."}, "notes": ["The force constants are from frozen waves at 6 distinct wavevectors, on a superlattice that is at least 9 Å across.", "The LO–TO splitting is from Born charges and ε∞ found by perturbation theory with PBEsol+U, on the crystal as relaxed in PBEsol+U, with a U of 3.5 eV on Fe and 2.4 eV on V, so the longitudinal modes and the highest frequency are less sure than the rest.", "On a superlattice under 10 Å across the displacements may be off by 5% or more, since it has few of the long waves on which they rest.", "The sums over the modes are given whether or not the crystal survives to each temperature, and leave out anharmonicity, thermal expansion and the spins' part.", "An instability between the calculated wavevectors could be missed, as could a weak one to a uniform strain.", "The Debye temperature is that of a Debye spectrum with the same mean frequency, and can lie far from the usual one, which rests on the sound waves.", "The dispersion's lines are in the reciprocal axes of the conventional cell, and run from Γ up to the wave that doubles the primitive cell. A point with * is interpolated, which is least sure for the lowest branches, and can make a real mode imaginary. At ζ = 0 the longitudinal modes have their shift for that direction. On a superlattice under 10 Å across, a low mode with * can be off by half or more, as one was in our test of HfVGe.", "The values leave out spin–orbit coupling.", "The remaining notes are on the crystal's structure and ground state.", "In our tests on oxides, the gap in r²SCAN with a U missed measured ones by 0.5 eV on average, and was about as often too wide as too narrow.", "r²SCAN+U can choose the wrong magnetic order, or give one to a crystal that really has none."], "values": {"has_imaginary_modes": false, "highest_frequency_cm-1": 786, "optical_frequencies_at_gamma_cm-1": [119, 119, 140, 140, 142, 164, 212, 212, 219, 250, 250, 259, 266, 293, 293, 295, 304, 304, 307, 307, 323, 357, 357, 357, 363, 392, 393, 426, 427, 427, 457, 457, 499, 499, 503, 518, 542, 542, 571, 578, 578, 583, 612, 629, 631, 631, 657, 703, 724, 744, 785], "frequencies_at_zone_boundary_cm-1": {"Z": [74, 74, 79, 79, 151, 151, 170, 170, 170, 170, 194, 194, 234, 234, 237, 237, 296, 296, 310, 310, 313, 313, 330, 330, 341, 341, 366, 366, 415, 415, 427, 427, 457, 457, 498, 498, 511, 511, 542, 542, 577, 577, 579, 579, 615, 615, 630, 630, 673, 673, 710, 710, 772, 772], "M": [83, 83, 123, 123, 136, 136, 154, 154, 211, 211, 227, 227, 268, 268, 277, 277, 291, 291, 296, 296, 312, 312, 318, 318, 338, 338, 359, 359, 394, 394, 423, 423, 432, 432, 486, 486, 488, 488, 511, 511, 520, 520, 559, 559, 582, 582, 629, 629, 721, 721, 734, 734, 760, 760], "A": [88, 88, 110, 110, 157, 157, 184, 195, 232, 233, 233, 236, 236, 239, 256, 256, 274, 279, 279, 281, 291, 293, 315, 320, 359, 359, 375, 383, 395, 395, 428, 428, 436, 437, 474, 484, 484, 494, 507, 515, 518, 518, 559, 559, 584, 584, 628, 628, 713, 720, 738, 749, 754, 756], "X": [127, 127, 158, 158, 159, 159, 181, 181, 194, 194, 204, 204, 248, 248, 265, 265, 267, 267, 295, 295, 307, 307, 330, 330, 347, 347, 373, 373, 396, 396, 419, 419, 462, 462, 478, 478, 505, 505, 518, 518, 527, 527, 568, 568, 630, 630, 649, 649, 702, 702, 714, 714, 782, 782], "R": [136, 136, 153, 153, 157, 157, 185, 185, 196, 196, 215, 215, 253, 253, 267, 267, 275, 275, 288, 288, 295, 295, 307, 307, 352, 352, 371, 371, 398, 398, 418, 418, 464, 464, 488, 488, 494, 494, 518, 518, 534, 534, 572, 572, 628, 628, 653, 653, 678, 678, 750, 750, 762, 762]}, "dispersion_cm-1": {"(ζ, 0, 0)": {"ζ = 0": [0, 0, 0, 119, 121, 140, 142, 154, 164, 212, 219, 250, 250, 259, 266, 276, 293, 295, 298, 304, 305, 307, 323, 348, 357, 357, 363, 392, 393, 399, 426, 427, 440, 457, 461, 499, 503, 518, 523, 542, 547, 571, 578, 583, 595, 612, 629, 631, 657, 703, 723, 744, 754, 785], "ζ = 1/4*": [77, 105, 125, 126, 138, 144, 162, 163, 174, 216, 225, 229, 236, 246, 255, 263, 277, 289, 291, 308, 316, 331, 332, 335, 339, 349, 371, 375, 396, 409, 412, 427, 445, 462, 469, 488, 505, 508, 522, 531, 532, 551, 573, 574, 606, 625, 633, 657, 685, 688, 719, 736, 766, 786], "ζ = 1/2": [127, 127, 158, 158, 159, 159, 181, 181, 194, 194, 204, 204, 248, 248, 265, 265, 267, 267, 295, 295, 307, 307, 330, 330, 347, 347, 373, 373, 396, 396, 419, 419, 462, 462, 478, 478, 505, 505, 518, 518, 527, 527, 568, 568, 630, 630, 649, 649, 702, 702, 714, 714, 782, 782]}, "(ζ, ζ, 0)": {"ζ = 0": [0, 0, 0, 119, 121, 140, 142, 154, 164, 212, 219, 250, 250, 259, 266, 276, 293, 295, 298, 304, 305, 307, 323, 348, 357, 357, 363, 392, 393, 399, 426, 427, 440, 457, 461, 499, 503, 518, 523, 542, 547, 571, 578, 583, 595, 612, 629, 631, 657, 703, 723, 744, 754, 785], "ζ = 1/4*": [78, 100, 120, 147, 151, 152, 166, 183, 193, 199, 217, 219, 243, 254, 255, 267, 286, 293, 294, 300, 301, 308, 331, 338, 347, 352, 366, 376, 386, 403, 411, 432, 440, 453, 477, 485, 489, 512, 512, 514, 542, 553, 559, 582, 592, 617, 628, 646, 691, 700, 726, 738, 768, 783], "ζ = 1/2": [83, 83, 123, 123, 136, 136, 154, 154, 211, 211, 227, 227, 268, 268, 277, 277, 291, 291, 296, 296, 312, 312, 318, 318, 338, 338, 359, 359, 394, 394, 423, 423, 432, 432, 486, 486, 488, 488, 511, 511, 520, 520, 559, 559, 582, 582, 629, 629, 721, 721, 734, 734, 760, 760]}, "(0, 0, ζ)": {"ζ = 0": [0, 0, 0, 119, 119, 140, 140, 142, 164, 212, 212, 219, 250, 250, 259, 266, 293, 293, 301, 304, 304, 307, 307, 323, 357, 357, 357, 364, 392, 426, 427, 427, 457, 457, 499, 499, 503, 517, 542, 542, 568, 578, 578, 583, 610, 629, 631, 631, 657, 661, 703, 724, 749, 785], "ζ = 1/4*": [41, 41, 79, 104, 104, 150, 155, 155, 177, 199, 206, 206, 234, 240, 240, 278, 281, 297, 297, 307, 307, 313, 313, 342, 345, 352, 352, 369, 402, 423, 427, 427, 457, 457, 499, 499, 505, 516, 542, 542, 571, 579, 579, 581, 611, 622, 630, 630, 665, 668, 706, 716, 758, 782], "ζ = 1/2": [74, 74, 79, 79, 151, 151, 170, 170, 170, 170, 194, 194, 234, 234, 237, 237, 296, 296, 310, 310, 313, 313, 330, 330, 341, 341, 366, 366, 415, 415, 427, 427, 457, 457, 498, 498, 511, 511, 542, 542, 577, 577, 579, 579, 615, 615, 630, 630, 673, 673, 710, 710, 772, 772]}}, "density_of_states": {"bin_width_cm-1": 40, "percent_of_modes": [0, 1, 3, 7, 6, 7, 8, 10, 6, 6, 5, 5, 8, 5, 5, 5, 2, 4, 4, 3]}, "mean_frequency_cm-1": 398, "mean_frequency_by_element_cm-1": {"Fe": 245, "V": 307, "Sb": 233, "O": 466}, "debye_temperature_of_the_mean_frequency_K": 763, "widest_gap_cm-1": 0, "zero_point_energy_meV_per_atom": 74.0, "vibrational_free_energy_meV_per_atom": {"50 K": 74, "100 K": 73, "200 K": 67, "298 K": 54, "600 K": -21, "1000 K": -174}, "vibrational_entropy_J_per_K_mol_atoms": {"50 K": 0.5, "100 K": 2.8, "200 K": 9.5, "298 K": 15.9, "600 K": 30.5, "1000 K": 42.5}, "isochoric_heat_capacity_J_per_K_mol_atoms": {"50 K": 1.5, "100 K": 5.9, "200 K": 13.7, "298 K": 18.2, "600 K": 22.8, "1000 K": 24.1}, "isochoric_specific_heat_at_298_K_J_per_g_K": 0.504, "mean_on_site_force_constant_N_per_m": {"Fe": 237, "V": 337, "Sb": 535, "O": 233}, "rms_displacement_along_one_axis_at_298_K_Å": {"Fe": 0.063, "V": 0.058, "Sb": 0.051, "O": 0.069}, "rms_displacement_along_one_axis_at_0_K_Å": {"Fe": 0.038, "V": 0.037, "Sb": 0.028, "O": 0.052}, "rms_displacement_by_axis_at_298_K_Å": {"Fe": {"c": 0.058, "perpendicular to c": 0.065}, "V": {"c": 0.053, "perpendicular to c": 0.061}, "Sb": {"c": 0.048, "perpendicular to c": 0.053}, "O": {"c": 0.063, "perpendicular to c": 0.073}}}, "structure": {"cell": {"a": 4.574, "c": 9.153}, "sites": [["Fe", "2a", 0, 0, 0], ["V", "2a", 0, 0, 0.3317], ["Sb", "2a", 0, 0, 0.6643], ["O", "4c", 0.1916, 0.1916, 0.4941], ["O", "4c", 0.1951, 0.1951, 0.1679], ["O", "4c", 0.2044, 0.2044, 0.8276]], "relaxed_in": "r²SCAN+U (U = 2.5 eV on Fe and 1 eV on V)", "starting_structure": "a calculated one from the Materials Project"}, "ground_state": {"method": "r²SCAN+U", "program": "dft", "energy_above_hull_meV_per_atom": 0, "magnetic_order": "antiferromagnetic"}, "notes_on_the_results": {"notes": ["The optical frequencies at Γ are without the shift of the longitudinal modes, which takes none above the highest.", "The zone's boundary is listed only where a wave doubles the cell. The softest mode there has 44% of its kinetic energy on Sb, 21% on V, 20% on Fe and 15% on O, and moves the atoms mostly perpendicular to c.", "The spectrum has no gap wider than 6 cm⁻¹.", "The forces are those of its calculated antiferromagnetic order at 0 K."]}, "run_times": {"this_property": ["r²SCAN+U single point, 74 runs (spin-polarised): from 20 s (36 atoms, 64 k-points) to 2.8 min (72 atoms, 32 k-points) on 16 vCPUs, summing to 97 min.", "PBEsol+U single point, 2 runs (36 atoms, 32 k-points, spin-polarised): 22 to 23 s each on 4 vCPUs (AMD EPYC).", "PBEsol+U single point (36 atoms, 100 k-points, spin-polarised): 17 s on 16 vCPUs (AMD EPYC).", "PBEsol+U search for the lowest filling of the orbitals (36 atoms, 9 k-points, spin-polarised, light settings): 35 s on 4 vCPUs (AMD EPYC).", "PBEsol+U relaxation (36 atoms, 32 k-points, spin-polarised, 6 steps): 24 s on 16 vCPUs (AMD EPYC).", "PBEsol+U single point with band energies, 3 runs (36 atoms, 100 k-points, spin-polarised): from 31 s (bands at 14 k-points) to 40 s (bands at 39 k-points) on 16 vCPUs (AMD EPYC), summing to 1.8 min.", "PBEsol+U DFPT permittivity and Born charges with their ground state (36 atoms, 36 k-points, further k-points of its own for the field's response, spin-polarised): 59 s on 16 vCPUs (AMD EPYC).", "phonopy, phonon spectrum and thermal properties from given force constants (18 atoms): 3 s on 4 vCPUs (AMD EPYC).", "phonopy, phonon density of states from given force constants (18 atoms): 1 s on 4 vCPUs (AMD EPYC).", "phonopy, phonon dispersion from given force constants (18 atoms): 1 s on 4 vCPUs (AMD EPYC).", "Together these used 27 vCPU-hours."]}}